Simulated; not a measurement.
{"property": "capture of carriers at a defect's level", "host": "Hf₀.₅Zr₀.₅O₂ in hafnia's polar orthorhombic form, with Hf and Zr in alternate (001) planes", "formula": "HfZrO4", "space_group": "Pc", "defect": "Al on a site of Hf next to Y on a site of Hf", "symbol": "Al_Hf–Y_Hf", "level": "(0/-1)", "series": ["Capture at the levels of Al_Hf–Y_Hf in Hf₀.₅Zr₀.₅O₂ in hafnia's polar orthorhombic form, with Hf and Zr in alternate (001) planes", "Capture at the (0/-1) level of Al_Hf in Hf₀.₅Zr₀.₅O₂ in hafnia's polar orthorhombic form, with Hf and Zr in alternate (001) planes, alone and with a neighbouring defect", "Capture at the (0/-1) level of Y_Hf in Hf₀.₅Zr₀.₅O₂ in hafnia's polar orthorhombic form, with Hf and Zr in alternate (001) planes, alone and with a neighbouring defect"], "method": "Every value is calculated by DFT, and not measured, in our plane-wave PAW DFT code. Each is under its method's name: the screened hybrid HSE06; DD-r²SCAN, which is r²SCAN with a share of 1/ε∞ = 0.205 of unscreened exact exchange; the middle-range hybrid HISS; or plain r²SCAN, whose gap is too narrow. The cell has 144 sites, on r²SCAN's lattice, with one mean-value k-point and smooth cutoffs centred on 510 eV (HSE06 and HISS) and 540 eV (DD-r²SCAN and r²SCAN). Each charge's start came from a search of many sites, shapes and spins in r²SCAN and HSE06, on an earlier build. HSE06 relaxed those starts. To find two states that a downhill path joins, one charge's structure is then given the other charge and relaxed. Each method relaxed both states at those spins, and followed each along the line through the minima, with closed shells kept unpolarised. Lower electronic states were searched for at both minima's structures, and not at the other points. The points take a looser SCF tolerance than the default, which moved a test's energy by under 0.2 meV. Where the carrier leaves its orbital on the defect, the difference of the two curves is extended as a straight line. Levels have Kumagai and Oba's correction (Phys. Rev. B 89, 195205), and count from that method's own band edges. The ions beyond the cell are added, as a second vibration that a point charge displaces, to the relaxation energies, Huang–Rhys factors, light, barriers and cross-sections. Cross-sections follow Alkauskas, Yan and Van de Walle (Phys. Rev. B 90, 075202), on each method's anharmonic curves. All take HSE06's electron–phonon coupling with the bands within 26 meV of the edge, uncorrected for the cell's charge, and a point charge's Sommerfeld factor at HSE06's harmonic mean mass. That analysis is by our own code. There is no spin–orbit coupling, dispersion term, vibrational entropy or narrowing of the gap by vibrations.", "lab_check": {"result": "This kind missed most of the marks that were set before it was compared with measurements. Only its levels passed. The figures are HSE06's, mostly for Si, Ge and GaN, and no gate oxide or silicon nitride was checked.", "levels": "Passed in HSE06 and DD-r²SCAN, and missed in the other two. 55 of 57 were found, and missed by 0.13 eV on average (10% of the gap), and by up to 0.67. DD-r²SCAN's missed by 0.13, HISS's by 0.18 and r²SCAN's by 0.28. Differences within a host missed by 0.14 eV, which is 90% of their mean size, though those over 0.2 eV had the right sign in 93% of pairs. The only three in oxides (Ga₂O₃ and ZnO) were all about 0.4 eV too shallow (34 to 71% of their depth). HSE06's gaps of GaN and AlN are 8% too narrow, and the other hybrids' 5 to 16% too wide. Oxides' gaps may be further off.", "relaxation_energies": "Missed. 20 were too large by 0.17 eV on average (53% of the measured mean), as an offset and not a factor, and the other hybrids' were larger still. In GaN about 0.07 eV of that comes from how the measured ones are defined. Changes within a host were good to 28%, and those over 0.1 eV had the right sign in 96% of pairs. Ten phonon energies were 37% too low, largely as they leave out the ions beyond the cell.", "light": "Missed. All 16 energies were too low, by 0.45 eV on average (17%; DD-r²SCAN's missed by 12% and HISS's by 11%) and by up to 1.3 in ZnO, though changes over 0.2 eV within a host all had the right sign. Ten widths in GaN were within 11% on average, but their order was unreliable.", "cross_sections": "Missed badly. 30 of 44 got a value. The 16 that release under three times their relaxation energy were off by a median factor of 10, and by up to 10⁵. The other 14 were off by a median factor of about 6,000, and by up to 10¹⁰ or more, nearly all too low, as were all 7 at attractive centres.", "barriers": "Missed. The cross-sections' own had a value for only 11, which missed by 0.02 eV on average, or as much as their size. Of the 16 classical barriers on the curves, 8 were under 0.1 eV, and the rest were 0.12 to 2.3 eV. So a high barrier or a small cross-section here doesn't show that the real capture is slow."}, "known_error": "A random sample, of 69 levels of 25 defects, was repeated in HSE06 in a cell about twice as large, at one k-point. In gaps over 2 eV the levels moved by 0.3% of the gap on average, the relaxation energies by 1.5% of their mean and the barriers by 5% of theirs. In narrower gaps those were 1.3%, 7% and 27%, the last mostly in a few cases. Cross-sections typically moved under twofold, but at worst by over 10⁵ (in Ge). By the later, fuller set of those repeats, about one in nine distances between the minima, and one in seven Huang–Rhys factors, moved by 10% or more. Searching 26 crossings in all coordinates changed their barriers by about 20% of their mean, and lowered 5 by over 0.1 eV. In a small cell, VASP's HSE06 repeated 172 sums of the two relaxation energies to 0.3% of their mean in the wider gaps, and to 0.5% in the narrower. In one more it ended in another electronic state, and was 55% higher. A barrier that rests on an extended curve is rough. Searching 61 defects again, with three times the random moves, found a lower state at 7 of their 183 stable charges (4%).", "definitions": "Q is the mass-weighted distance along the straight line from the higher charge's minimum (x = 0) to the lower's (x = 1). A charge's relaxation energy is its energy at the other's structure above its own minimum. Its phonon energy is from the cell's curvature along Q about that minimum, and its Huang–Rhys factor counts the phonons in its relaxation. A barrier on the curves is the least classical energy at which the two states meet, with the carrier at its band's edge. Tunnelling or a crossing off the line can make a real activation energy far lower, and a repulsive centre's field adds to it. Marcus's is (released − λ)²/4λ, for the mean relaxation energy λ, where the two are within twofold. A capture is inverted if it releases more than the final charge's relaxation energy. Light's energies are vertical ones, between the level and that band's edge. They're given where they lie in the gap and both charges keep the carrier on the defect, and don't show that it glows. A width is at half height, for a Gaussian. It takes one vibration along the line for all those in the cell, and so is narrower than they would give wherever soft and stiff ones both take part. A cross-section is for direct capture by many phonons alone, into one final structure, and is the coefficient over √(3kT/m), with the density-of-states mass. It leaves out capture through excited or hydrogen-like states, other vibrations, Auger capture and light, so a real one can be far larger. The carrier is taken to be in its band, though many oxides trap holes by themselves. A host's atom between the sites, with an empty site beside it, has sometimes just swung aside by about 1 Å, with its bonds whole. A small v is a vacancy.", "notes_with_values_in_HSE06_unless_they_name_another_method": ["In this host HSE06 traps a hole with no defect, about 0.35 eV from its band's edge. So a defect binds one only by as much as its level is deeper than that.", "Some of these results are doubtful; see the notes after them."], "band_gap_eV": {"HSE06": 5.62, "DD-r²SCAN": 6.33, "HISS": 6.49, "r²SCAN": 4.47}, "level_above_valence_band_eV": {"HSE06": 1.72, "DD-r²SCAN": 1.84, "HISS": 2.24, "r²SCAN": 0.64}, "distance_between_the_minima_u½Å": {"HSE06": 4.03, "DD-r²SCAN": 4.32, "HISS": 4.67, "r²SCAN": 3.82}, "longest_move_of_an_atom_Å": {"HSE06": 0.66, "DD-r²SCAN": 0.7, "HISS": 0.77, "r²SCAN": 0.61}, "part_of_each_relaxation_energy_from_ions_beyond_the_cell_eV": 0.29, "states": [{"charge": 0, "net_spin_μB": 0, "structure_in_HSE06": "One Al lies 0.46 Å from a 7-fold site of Hf, with 6 O at 1.83 to 2.21 Å. One Y lies on a 7-fold site of Hf, with 7 O at 2.13 to 3.00 Å. Those two atoms are 4.15 Å apart. Of the host's other atoms, these have drawn together: O–O from 2.72 to 1.47 Å.", "relaxation_energy_eV": {"HSE06": 2.64, "DD-r²SCAN": 2.8, "HISS": 3.66, "r²SCAN": 1.41}, "phonon_energy_meV": {"HSE06": 71, "DD-r²SCAN": 73, "HISS": 80, "r²SCAN": 65}, "Huang_Rhys_factor": {"HSE06": 37.0, "DD-r²SCAN": 38.0, "HISS": 46.0, "r²SCAN": 21.0}}, {"charge": -1, "net_spin_μB": 1, "structure_in_HSE06": "One Al lies 0.35 Å from a 7-fold site of Hf, with 6 O at 1.90 to 2.01 Å. One Y lies on a 7-fold site of Hf, with 7 O at 2.14 to 2.56 Å. Those two atoms are 3.98 Å apart.", "relaxation_is_a_rough_one_from_an_extended_curve_in": "HSE06 and HISS", "relaxation_energy_eV": {"HSE06": 4.21, "DD-r²SCAN": 4.25, "HISS": 4.77, "r²SCAN": 3.79}, "phonon_energy_meV": {"HSE06": 33, "DD-r²SCAN": 32, "HISS": 33, "r²SCAN": 35}, "Huang_Rhys_factor": {"HSE06": 120.0, "DD-r²SCAN": 130.0, "HISS": 140.0, "r²SCAN": 100.0}}], "electron_capture": {"reaction": "Al_Hf–Y_Hf(0) + e⁻ → Al_Hf–Y_Hf(-1)", "centre": "neutral", "energy_released_eV": {"HSE06": 3.9, "DD-r²SCAN": 4.49, "HISS": 4.25, "r²SCAN": 3.83}, "barrier_rests_on_an_extended_curve_in": "HSE06, DD-r²SCAN, HISS and r²SCAN", "barrier_on_the_curves_eV": {"HSE06": 0.01, "DD-r²SCAN": 0.0, "HISS": 0.02, "r²SCAN": 0.0}, "Marcus's_barrier_eV": {"HSE06": 0.02, "DD-r²SCAN": 0.07, "HISS": 0.0}, "emitted_light_eV": {"DD-r²SCAN": 0.24}, "no_cross_section": "No usable electron–phonon coupling was obtained."}, "hole_capture": {"reaction": "Al_Hf–Y_Hf(-1) + h⁺ → Al_Hf–Y_Hf(0)", "centre": "attractive", "energy_released_eV": {"HSE06": 1.72, "DD-r²SCAN": 1.84, "HISS": 2.24, "r²SCAN": 0.64}, "Marcus's_barrier_eV": {"HSE06": 0.21, "DD-r²SCAN": 0.2, "HISS": 0.23}, "absorbed_light_that_frees_the_carrier_eV": {"DD-r²SCAN": 6.09, "r²SCAN": 4.43}, "no_cross_section": "No usable electron–phonon coupling was obtained."}, "agreement_between_methods": {"the_level_lies": {"in the gap's lower half": "HSE06, DD-r²SCAN, HISS and r²SCAN"}, "the_lower_barrier_on_the_curves_is": {"the electron's": "HSE06, DD-r²SCAN, HISS and r²SCAN"}, "the_electron's_capture_is": {"not inverted": "HSE06 and HISS", "inverted": "DD-r²SCAN and r²SCAN"}, "the_hole's_capture_is": {"not inverted": "HSE06, DD-r²SCAN, HISS and r²SCAN"}, "range_of_λ_among_the_hybrids_as_percent_of_its_mean": 21}, "atoms_in_HSE06": {"orbital_that_takes_the_carrier": "By Löwdin's projections at x = 0.5 and one k-point, which can make like atoms differ, it has 47% on O3 (mostly p) and 38% on O8 (mostly p), and 2% on the half of the atoms that is furthest from the defect.", "bonds_and_near_distances_that_change_most_Å_from_0_to_-1": ["O8–O3 1.467 → 2.297", "O3–Y1 3.222 → 2.556", "O8–Al1 2.213 → 1.985", "O8–Zr2 2.973 → 3.196", "O1–Al1 1.828 → 1.947", "Zr1–O8 2.313 → 2.198"], "columns": "atom | place at x = 0, in Å from the defect's middle | move to x = 1, in Å | moments at x = 0 and 1, in μB | Bader charges likewise", "nearest_atoms": ["Al1 | 1.47 -1.46 0.13 | 0.05 0.18 -0.10 | 0.00 0.01 | 2.58 2.59", "Y1 | -1.47 1.46 -0.13 | 0.08 -0.03 -0.03 | 0.00 0.01 | 2.26 2.27", "O1 | 0.02 -2.24 0.93 | 0.02 0.04 -0.04 | 0.00 0.00 | -1.50 -1.47", "O2 | 2.58 -2.59 1.09 | 0.00 0.06 -0.04 | 0.00 0.00 | -1.48 -1.46", "O3 | 1.30 0.05 -0.98 | -0.66 0.05 0.03 | 0.00 0.69 | -0.81 -1.02", "O4 | 1.84 -0.29 1.60 | -0.01 0.05 0.01 | 0.00 0.00 | -1.45 -1.45", "O5 | 2.26 -2.49 -1.36 | -0.03 -0.02 -0.04 | 0.00 0.00 | -1.47 -1.46", "O6 | -2.21 -0.34 -1.01 | -0.03 0.00 -0.01 | 0.00 0.02 | -1.39 -1.38", "O7 | -2.82 2.56 1.12 | 0.02 -0.01 -0.02 | 0.00 0.00 | -1.38 -1.39", "O8 | 2.77 -0.05 -0.98 | 0.16 -0.14 0.12 | 0.00 0.22 | -0.81 -1.32", "O9 | -0.74 0.42 1.70 | -0.04 0.05 0.07 | 0.00 0.00 | -1.36 -1.36", "O10 | -0.20 2.70 -1.51 | -0.01 0.09 -0.01 | 0.00 0.00 | -1.42 -1.41", "O11 | -0.06 2.84 1.10 | 0.01 0.01 0.00 | 0.00 0.00 | -1.39 -1.39", "O12 | -3.01 2.53 -1.50 | 0.01 -0.01 -0.01 | 0.00 0.00 | -1.39 -1.39", "Zr1 | 3.56 -1.25 -2.79 | -0.03 0.04 0.08 | 0.00 0.00 | 2.74 2.74", "Zr2 | 1.05 1.50 -2.85 | -0.05 -0.03 0.05 | 0.00 0.00 | 2.73 2.73", "Hf1 | 3.95 1.60 -0.20 | -0.04 -0.10 -0.01 | 0.00 0.00 | 2.77 2.77"]}, "curves_in_HSE06": {"columns": "x | Q in u½Å | the cell's energy in eV above its own minimum, of Al_Hf–Y_Hf(0) | of Al_Hf–Y_Hf(-1). Brackets mark a point that the curve leaves out, as one charge's electrons are changing their state there or before it, and a dash one that wasn't obtained.", "points": ["-0.40 | -1.60 | 2.663 | –", "-0.31 | -1.27 | 1.452 | –", "-0.22 | -0.90 | 0.635 | –", "-0.15 | -0.59 | 0.244 | (4.175)", "0.00 | 0.00 | 0.000 | (3.731)", "0.17 | 0.67 | 0.201 | 2.504", "0.33 | 1.34 | 0.649 | 1.416", "0.50 | 2.01 | 1.182 | 0.697", "0.67 | 2.68 | 1.689 | 0.273", "0.83 | 3.36 | 2.087 | 0.061", "1.00 | 4.03 | 2.358 | 0.000", "1.25 | 5.02 | (2.636) | 0.111", "1.57 | 6.32 | (3.147) | 0.681", "1.78 | 7.18 | – | 1.437", "2.01 | 8.08 | – | 2.633"]}, "host_crystal": {"primitive_cell_Å": ["0.0000 5.0511 0.0000", "-0.0077 0.0000 5.0781", "5.2654 0.0000 -0.0080"], "supercell_matrix": [[-2, 1, -1], [1, -2, -1], [-1, -2, 1]], "nearest_image_Å": 12.5, "means_over_directions_in_r²SCAN": {"optical_permittivity": 4.88, "static_permittivity": 23.6, "mean_longitudinal_optical_phonon_meV": 83}, "masses_of_one_band_and_valley_in_HSE06": {"electron": {"density_of_states": 1.8, "harmonic_mean": 1.8}, "hole": {"density_of_states": 2.5, "harmonic_mean": 1.7}}}, "notes_on_the_results": {"notes_with_values_in_HSE06_unless_they_name_another_method": ["At the other charge's structure Al_Hf–Y_Hf(0) has a lower electronic state than the one whose values are given: by 0.66 eV in HSE06 (net spin 2 μB), 0.93 eV in DD-r²SCAN (net spin 2 μB), 1.27 eV in HISS (net spin 2 μB) and 0.41 eV in r²SCAN (net spin 2 μB).", "Al_Hf–Y_Hf(-1) is never the lowest charge (a negative U), by at least 0.21 eV: 0 and -2 are equal at 1.51 eV from the valence band's edge.", "In HSE06, DD-r²SCAN, HISS and r²SCAN an atom moves by over 0.6 Å, so one straight vibration describes the change only roughly.", "In DD-r²SCAN and r²SCAN the carrier changes its orbital on the defect between the minima. The curves keep to one orbital, so barriers beyond that change are less sure.", "In r²SCAN the relaxation energy of Al_Hf–Y_Hf(0) is from a calculated point that the curves leave out, where the carrier has partly spread. The extended curve passes above it, at 1.89 eV, since the spreading lowers that point and the extension can overshoot."]}, "run_times": ["HSE06 relaxation and search for lower electronic states in our DFT code, 3 runs (144 atoms): 29 to 50 s each on one H100.", "HSE06 in our DFT code: both charges' relaxations, the points of both curves, and the searches for lower electronic states (144 atoms): 274 s on one H100.", "HSE06 relaxation of the perfect supercell, and band edges in the primitive cell, in our DFT code (144 atoms): 24 s on one H200.", "HSE06 electron–phonon couplings with the band edges in our DFT code (144 atoms): 63 s on one H100.", "DD-r²SCAN in our DFT code: both charges' relaxations, the points of both curves, and the searches for lower electronic states (144 atoms): 403 s on one H100.", "DD-r²SCAN relaxation of the perfect supercell, and band edges in the primitive cell, in our DFT code (144 atoms): 24 s on one H200.", "HISS in our DFT code: both charges' relaxations, the points of both curves, and the searches for lower electronic states (144 atoms): 395 s on one H100.", "HISS relaxation of the perfect supercell, and band edges in the primitive cell, in our DFT code (144 atoms): 34 s on one H200.", "r²SCAN in our DFT code: both charges' relaxations, the points of both curves, and the searches for lower electronic states (144 atoms): 984 s on 32 vCPUs (Intel Xeon 6975P-C).", "r²SCAN relaxation of the perfect supercell, and band edges in the primitive cell, in our DFT code (144 atoms): 17 s on 32 vCPUs (AMD EPYC)."]}